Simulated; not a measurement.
{"formula": "PbMnI4", "space_group": "C2/m", "property": "orbital make-up of the electronic states", "method": {"name": "r²SCAN+U+rVV10 (U = 1.7 eV on Mn), with Löwdin's projections of the states", "program": "our DFT code", "known_error": "In our tests on eleven compounds of Cr to Ni, VASP's U, which acts on other orbitals than our DFT code's, gave the d states 1 to 9 points more of the valence edge, in one made the lowest empty state another band's, and moved the d states' centre up by up to 0.4 eV and the anion's p down by up to 0.6 in the five where those were compared, while another choice of orbitals often changes a share by 10 to 60% of itself."}, "notes": ["Our DFT code projects the states on free atoms' orbitals, made orthogonal by Löwdin's method, and our own script averages over energy, so counts and shares are approximate.", "A shell's centre is the mean energy of the middle 80% of its filled states, over all its element's atoms, and its marks are the means around their 10% and 90% points. Its count includes its share of the bonds, so a formally empty shell has one too.", "Energies are from the valence-band top, and states are counted down to −12 eV, or −17 for Pb 6s, Pb 6p and I 5p. A shell may have gaps between its marks, so its centre is a mean and needn't be a level. Weight in a distant band can pull a mark far out, and the centre too.", "The U lowers the filled states of the shell that it acts on and raises the empty ones, so these figures depend on its size.", "The shares of the highest filled and the lowest empty state are means over any states that are degenerate with them. Those within 0.3 eV can differ, since a flatter band nearby can outweigh that state.", "The rest of the states lies in shells that aren't named, such as most elements' outer s, or in no orbital, as between the atoms. Most metals' empty p shells aren't projected on, so their neighbours' counts and shares take in part of that weight.", "These states are calculated without spin–orbit coupling, which would split I 5p and Pb 6p.", "The remaining notes are on the crystal's structure and ground state.", "In our tests on five chlorides and bromides, the gap in r²SCAN with a U was up to 1.5 eV too narrow.", "With spin–orbit coupling a gap in r²SCAN+U+rVV10 is usually too narrow, so it needn't be nearer the real one than the gap without.", "r²SCAN+U+rVV10 can choose the wrong magnetic order, or give one to a crystal that really has none."], "structure": {"cell": {"a": 15.674, "b": 4.316, "c": 7.731, "beta": 118}, "sites": [["Pb", "2a", 0, 0, 0], ["Mn", "2d", 0, 0.5, 0.5], ["I", "4i", 0.1228, 0, 0.7645], ["I", "4i", 0.3712, 0, 0.6772]], "relaxed_in": "r²SCAN+U+rVV10 (U = 1.7 eV on Mn)", "starting_structure": "a calculated one from the Alexandria database"}, "values": {"filled_shells": {"Pb 6s": {"electrons_per_atom": 2.0, "centre_eV": -7.04, "lower_mark_eV": -8.9, "upper_mark_eV": -1.1}, "Pb 6p": {"electrons_per_atom": 1.6, "centre_eV": null, "lower_mark_eV": null, "upper_mark_eV": -1.5}, "Mn 3d": {"electrons_per_atom": 5.2, "centre_eV": -4.1, "lower_mark_eV": -4.4, "upper_mark_eV": -2.2}, "I 5p": {"electrons_per_atom": 5.4, "centre_eV": -1.91, "lower_mark_eV": -3.6, "upper_mark_eV": -0.6}}, "shares_within_0.3_eV_of_the_valence_band_top_percent": {"I 5p": 84, "Pb 6s": 14, "Mn 3d": 1, "Pb 6p": 1, "the rest": 1}, "shares_within_0.3_eV_of_the_conduction_band_bottom_percent": {"Pb 6p": 38, "Mn 3d": 32, "I 5p": 13, "the rest": 17}, "shares_of_the_highest_filled_state_percent": {"I 5p": 83, "Pb 6s": 16, "the rest": 1}, "shares_of_the_lowest_empty_state_percent": {"Pb 6p": 69, "I 5p": 12, "Mn 3d": 1, "the rest": 17}}, "ground_state": {"method": "r²SCAN+U+rVV10", "program": "our DFT code", "energy_above_hull_meV_per_atom": 21, "magnetic_order": "antiferromagnetic"}, "notes_on_the_results": {"notes": ["Part of Pb 6p lies far down, among the s bands, which pull its lower mark down to −12.1 eV, and can pull its centre too, which comes out at −3.62 eV, so neither is given as a value."]}, "run_times": {"this_property": ["Our DFT code, r²SCAN+U+rVV10 single point with density of states (12 atoms, 6×6×6 k-mesh, 14×14×14 k-mesh for the density of states, spin-polarised): 5.2 min on 16 vCPUs (Intel Xeon)."]}}